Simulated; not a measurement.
{"formula": "LiNpS2", "space_group": "I4_1/amd", "property": "electric field gradients and quadrupole couplings", "method": {"name": "r²SCAN", "program": "dft", "known_error": "In our tests on 74 crystals, none a known magnet or with a U, 83 quadrupole couplings lay typically 10% from the measured ones, but small ones can be far off, and in four salts with nearly degenerate d orbitals Fe's Mössbauer splittings were mostly 1.6 to 3 times too large."}, "notes": ["The gradients are for atoms at rest. Vzz is the tensor's principal value of largest size. A coupling is the size of eQVzz/h, for the isotope's tabulated quadrupole moment Q (Stone, IAEA, INDC(NDS)-0833, 2021).", "Spin–orbit coupling is left out, which can move the gradients at and beside Np. In our tests it moved some heavy elements' by next to nothing, and Bi's in Bi₂Se₃ by over half.", "The gradients are those of the magnetic state, whose order, uneven filling of the orbitals or slight distortion can give a site a gradient or an asymmetry that the structure's symmetry forbids. Where it makes a site's atoms differ, the largest is given. An NQR line leaves out the hyperfine field of that order, which would split it.", "The remaining notes are on the crystal's structure and ground state.", "A partly filled 5f shell has several states in r²SCAN, and a calculation can end in one that is up to 0.1 eV per atom above the lowest, with another gap and another ranking of the magnetic orders.", "The ground state's moments on neptunium are the spins alone, without the orbital moments that spin–orbit coupling brings. The real moments on neptunium, and their order, may be quite different, or they may vanish.", "r²SCAN puts the filled 5f levels of neptunium too high and the empty ones too low, so the real gap may be much wider than r²SCAN's.", "With spin–orbit coupling a gap in r²SCAN is usually too narrow, so it needn't be nearer the real one than the gap without.", "r²SCAN can choose the wrong magnetic order, or give one to a crystal that really has none."], "caution": "The crystal's structure or ground state is in some doubt; see the notes after the results.", "structure": {"origin_choice": 2, "cell": {"a": 5.575, "c": 11.41}, "sites": [["Li", "4a", 0, 0.75, 0.125], ["Np", "4b", 0, 0.25, 0.375], ["S", "8e", 0, 0.25, 0.1292]], "relaxed_in": "r²SCAN", "starting_structure": "a calculated one from the Alexandria database"}, "values": {"sites": {"Li": {"Vzz_1e21_V_per_m2": 0.037, "asymmetry": 0.16, "Vzz_axis": "along c (towards a neighbouring S)", "isotope": "7Li", "quadrupole_coupling_size_MHz": 0.036, "highest_NQR_line_MHz": 0.018}, "Np": {"Vzz_1e21_V_per_m2": null}, "S": {"Vzz_1e21_V_per_m2": 1.26, "asymmetry": 0.47, "isotope": "33S", "quadrupole_coupling_size_MHz": 2.12, "highest_NQR_line_MHz": 1.1}}}, "ground_state": {"method": "r²SCAN", "program": "dft", "energy_above_hull_meV_per_atom": 36, "magnetic_order": "ferromagnetic", "kind_of_order_is_decided_in_this_method": false}, "notes_on_the_results": {"notes": ["In 10²¹ V/m², Vzz comes out as +3.78 (asymmetry 0.72) at Np. That isn't given as a value, since the f shell may be partly filled, and this calculation can't be relied on for which of its orbitals are filled.", "The remaining notes are on the crystal's structure and ground state.", "A distortion to a lower symmetry strains the crystal by up to 0.4%, which is averaged out in the structure that is given."]}, "run_times": {"this_property": ["r²SCAN single point with electric field gradients (16 atoms, 120 k-points, spin-polarised): 70 s on 16 vCPUs (Intel Xeon)."]}}